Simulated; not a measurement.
{"series": "Mean threshold displacement energies in the α-AlF₃ structure", "what_changes": "the crystal and the struck atom", "about": "These values are gathered from the members' own records, and the series may have further members that aren't given here. A pair of members is compared in the methods that have both. The methods disagree on it if two put it in opposite orders, each by more than any stated margin, and it's otherwise too close to tell if one is within that margin. Signs are counted likewise. A percentage is null where the mean size is within the margin. Agreement between methods doesn't show that they're right.", "quantities": [{"quantity": "the mean over random directions of the threshold for any lasting damage, in eV", "methods_and_checks": ["Molecular dynamics in r²SCAN, in VASP, from rest, in cells of about 140 to 200 atoms. The damage may be among any of the crystal's elements, and not only the struck one. In crystals of this sort these thresholds haven't been checked against measurements. In oxides, the same method's least thresholds for O came out 60% and 72% under two measured ones."], "members": [{"member": "Al, bonded to 6 F, in AlF3 (α-AlF₃ structure)", "note": "It's the mean of only 6 directions, with a standard error of 7%. In 2 of its 6 directions, the kick empties a site of another element, and none of Al.", "r²SCAN": 60.7}, {"member": "F, bonded to 2 Al, in AlF3 (α-AlF₃ structure)", "note": "It's the mean of only 6 directions, with a standard error of 13%.", "r²SCAN": 33.8}]}, {"quantity": "the mean over random directions of the threshold for a vacancy and an interstitial, in eV", "methods_and_checks": ["Molecular dynamics in r²SCAN, in VASP, from rest, in cells of about 140 to 200 atoms. The damage may be among any of the crystal's elements, and not only the struck one. In crystals of this sort these thresholds haven't been checked against measurements. In oxides, the same method's least thresholds for O came out 60% and 72% under two measured ones."], "members": [{"member": "Al, bonded to 6 F, in AlF3 (α-AlF₃ structure)", "note": "It's the mean of only 6 directions, with a standard error of 7%. In 2 of its 6 directions, the kick empties a site of another element, and none of Al.", "r²SCAN": 60.7}, {"member": "F, bonded to 2 Al, in AlF3 (α-AlF₃ structure)", "note": "It's the mean of only 6 directions, with a standard error of 12%.", "r²SCAN": 34.1}]}]}